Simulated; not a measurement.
{"formula": "La2IrPdAg", "space_group": "P4/nmm", "property": "Bader charges", "method": {"name": "r²SCAN, with Bader's analysis of the density", "program": "our DFT code", "known_error": "In our tests on over 100 crystals, our DFT code's and VASP's mean charges of an element differed by 0.01 e in the median, and by about 0.3 e at most, in perchlorates, where our DFT code's match a calculation with all the electrons."}, "notes": ["A Bader charge is not an oxidation state: in a salt it's usually smaller, and in an alloy it also counts how the atoms share the space.", "Our own script averages the atoms' charges, and gives any maximum of the density on a bond between two like atoms of a non-metal or metalloid to those atoms.", "Electrons between the atoms, as in an electride, count as an atom's unless the density has a maximum there.", "The values leave out spin–orbit coupling."], "values": {"mean_charges_e": {"La": 1.44, "Ir": -1.64, "Pd": -1.05, "Ag": -0.2}, "mean_basin_volumes_Å3": {"La": 22.2, "Ir": 31.2, "Pd": 25.5, "Ag": 19.9}}, "structure": {"origin_choice": 2, "cell": {"a": 4.166, "c": 13.931}, "sites": [["La", "2c", 0.25, 0.25, 0.1934], ["La", "2c", 0.25, 0.25, 0.6071], ["Ir", "2c", 0.25, 0.25, 0.3895], ["Pd", "2c", 0.25, 0.25, 0.8564], ["Ag", "2a", 0.75, 0.25, 0]], "relaxed_in": "r²SCAN", "starting_structure": "a calculated one from the Alexandria database"}, "ground_state": {"method": "r²SCAN", "program": "our DFT code", "energy_above_hull_meV_per_atom": 47, "magnetic_order": "none"}, "run_times": {"this_property": ["Our DFT code, r²SCAN single point with Bader charges (10 atoms, 392 k-points): 33 s on 4 vCPUs (AMD EPYC)."]}}